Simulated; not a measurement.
{"formula": "Pd3Cu2B", "space_group": "Cmmm", "property": "plasma frequency and Fermi velocity", "method": {"name": "r²SCAN", "program": "The DFT code and BoltzTraP2 26.3.1", "known_error": "In our tests on 28 metals, its plasma frequencies missed the measured ones by 13% in the median and were mostly too high, most of all in the magnets Fe and FeSn, at 1.7 and 2.6 times the measured."}, "notes": ["BoltzTraP2 interpolated the bands from 456 irreducible k-points. The sums over the Fermi surface are at 300 K, without spin–orbit coupling. The plasma frequency is Drude's, unscreened. All electrons are taken to have one mean free path λ, which isn't calculated. Correlations that make electrons heavier are left out."], "values": {"plasma_frequency_eV": 5.52, "rms_fermi_velocity_1e5_m_per_s": 6.75, "resistivity_times_mean_free_path_1e-16_ohm_m2": 11.4, "lowest_plasma_frequency_eV": 5.32, "highest_plasma_frequency_eV": 5.68, "resistivity_times_mean_free_path_along_best_axis_1e-16_ohm_m2": 9.82, "resistivity_times_mean_free_path_along_worst_axis_1e-16_ohm_m2": 12.4}, "structure": {"cell": {"a": 4.215, "b": 13.045, "c": 2.778}, "sites": [["Pd", "2a", 0, 0, 0], ["Pd", "4j", 0, 0.3773, 0.5], ["Cu", "4i", 0, 0.2, 0], ["B", "2b", 0.5, 0, 0]], "relaxed_in": "r²SCAN", "starting_structure": "a calculated one from the Alexandria database"}, "ground_state": {"method": "r²SCAN", "program": "dft", "energy_above_hull_meV_per_atom": 100, "magnetic_order": "none"}, "notes_on_the_results": {"notes": ["The plasma frequency is 5.68 eV along c, 5.55 along b and 5.32 along a, with a root mean square of 5.52. On their own k-mesh, these sums have 0.33 states per eV and atom at the Fermi level.", "The resistivity times λ is 9.82 × 10⁻¹⁶ Ω m² along c, 12.3 along b and 12.4 along a, with a harmonic mean of 11.4."]}, "run_times": {"this_property": ["r²SCAN single point with band energies, 2 runs (6 atoms, 560 k-points): 27 s (bands at 170 k-points) and 28 s (bands at 320 k-points) on 4 vCPUs (Intel Xeon).", "r²SCAN single point with band energies (6 atoms, 560 k-points, bands at 456 k-points): 12 s on 16 vCPUs (Intel Xeon).", "BoltzTraP2, band interpolation and Boltzmann transport, 2 runs (6 atoms, 5 bands): 9 s (456 irreducible k-points) and 10 s (170 irreducible k-points) on 4 vCPUs (AMD EPYC).", "Together these used 8.1 vCPU-minutes."]}}